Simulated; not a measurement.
{"formula": "Zn2V3O8", "space_group": "P1", "property": "band gap and magnetic moments under pressure", "method": {"name": "r²SCAN+U (U = 1 eV on V), from cells of slightly less and more volume with the shape and atoms relaxed, at 0 K", "program": "dft", "known_error": "In our tests of r²SCAN on nine mostly stiff crystals without moments, the gap's dE/d ln V was on average 1.0 eV from the measured one and its dE/dP 7 meV per GPa, though a soft crystal's error per GPa can be many times that, and those tests say nothing of a magnet's slopes."}, "notes": ["The remaining notes are on the crystal's structure and ground state.", "r²SCAN+U can choose the wrong magnetic order, or give one to a crystal that really has none.", "A U can give moments to a compound with one d electron that really has none, as it does the metal SrVO₃, and VO₂, whose ions really pair.", "With a U, an order of the d orbitals can distort a crystal far more than it really does."], "caution": "The crystal's structure or ground state is in some doubt; see the notes after the results.", "structure": {"cell": {"a": 4.987, "b": 5.876, "c": 5.894, "alpha": 60.18, "beta": 89.2, "gamma": 72.54}, "sites": [["Zn", "1a", 0, 0, 0], ["Zn", "1a", 0.2793, 0.2439, 0.3809], ["V", "1a", 0.1148, 0.644, 0.677], ["V", "1a", 0.6235, 0.6022, 0.9562], ["V", "1a", 0.6321, 0.6177, 0.4164], ["O", "1a", 0.392, 0.4197, 0.5555], ["O", "1a", 0.3928, 0.8435, 0.5782], ["O", "1a", 0.3993, 0.4041, 0.0271], ["O", "1a", 0.42, 0.8452, 0.0694], ["O", "1a", 0.8636, 0.4021, 0.2879], ["O", "1a", 0.8798, 0.8292, 0.3446], ["O", "1a", 0.8825, 0.4028, 0.7869], ["O", "1a", 0.8982, 0.8279, 0.8132]], "relaxed_in": "r²SCAN+U (U = 1 eV on V)", "starting_structure": "a calculated one from the Alexandria database"}, "values": {"gap_slope_with_pressure_meV_per_GPa": -17.4, "gap_slope_with_log_volume_eV": 2.58, "least_direct_gap_slope_with_log_volume_eV": 2.4, "log_moment_slope_with_log_volume": 0.47, "hydrostatic_bulk_modulus_GPa": 148}, "ground_state": {"method": "r²SCAN+U", "program": "dft", "energy_above_hull_meV_per_atom": 30, "band_gap_eV": 1.1, "magnetic_order": "ferrimagnetic"}, "notes_on_the_results": {"notes": ["With 2% less and more volume (steps of 0.02 in ln V), and the shape and atoms relaxed, in the same magnetic order, the pressure changes by +3.08 and −2.83 GPa, which is a bulk modulus of 148 GPa. Each 1% of volume changes a by 0.28%, b by 0.38% and c by 0.28%, and the angles too.", "The r²SCAN+U gap changes by −51 meV when squeezed and by +52 meV when stretched, so dE/d ln V is 2.58 eV and dE/dP is −17.4 meV per GPa.", "The least direct gap changes by −47 meV when squeezed and by +49 meV when stretched, so its dE/d ln V is 2.40 eV and its dE/dP is −16.3 meV per GPa.", "The integral of the spin density's size, which is 0.26 μB per atom, changes by −0.96% when squeezed and by +0.92% when stretched, so d ln m/d ln V is 0.47. The net moment doesn't change.", "The remaining notes are on the crystal's structure and ground state.", "The crystal's relaxation began in space group C2/m with 13 atoms in the primitive cell, and didn't keep that symmetry.", "Against the structure on which the magnetic orders were first compared, the lowest one's relaxation strains the crystal by up to 1.6% and shifts atoms by up to 0.14 Å."]}, "run_times": {"this_property": ["r²SCAN+U relaxation in a fixed cell, 9 runs (26 atoms, 160 k-points, spin-polarised): from 1.9 min (2 steps) to 6.0 min (7 steps) on 16 vCPUs (AMD EPYC), summing to 40 min.", "r²SCAN+U single point, 3 runs (13 atoms, spin-polarised): from 24 s (288 k-points) to 35 s (324 k-points) on 16 vCPUs (AMD EPYC), summing to 85 s.", "r²SCAN+U single point with band energies, 3 runs (13 atoms, spin-polarised): from 33 s (288 k-points, bands at 129 k-points) to 39 s (324 k-points, bands at 131 k-points) on 16 vCPUs (AMD EPYC), summing to 1.8 min.", "Together these used 12 vCPU-hours."]}}